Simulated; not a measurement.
{"property": "capture of carriers at a defect's level", "host": "monoclinic HfO₂", "formula": "HfO2", "space_group": "P2_1/c", "defect": "an interstitial Mo", "symbol": "Mo_i", "level": "(-1/-2)", "series": ["Capture at the levels of Mo_i in monoclinic HfO₂", "Capture at the (-1/-2) level of Mo_i in monoclinic HfO₂, alone and with a neighbouring defect", "Capture at the (-1/-2) level of interstitials in monoclinic HfO₂", "Capture at the (-1/-2) level of interstitial Mo, in several hosts"], "method": "Every value is calculated by DFT, and not measured, in our plane-wave PAW DFT code. Each is under its method's name: the screened hybrid HSE06; DD-r²SCAN, which is r²SCAN with a share of 1/ε∞ = 0.22 of unscreened exact exchange; the middle-range hybrid HISS; or plain r²SCAN, whose gap is too narrow. The cell has 144 sites, on r²SCAN's lattice, with one mean-value k-point and smooth cutoffs centred on 510 eV (HSE06 and HISS) and 540 eV (DD-r²SCAN and r²SCAN). Each charge's start came from a search of many sites, shapes and spins in r²SCAN and HSE06. HSE06 relaxed those starts. To find two states that a downhill path joins, one charge's structure is then given the other charge and relaxed. Each method relaxed both states at those spins, and followed each along the line through the minima, with closed shells kept unpolarised. Lower electronic states were searched for at both minima's structures, and not at the other points. The points take a looser SCF tolerance than the default, which moved a test's energy by under 0.2 meV. Where the carrier leaves its orbital on the defect, the difference of the two curves is extended as a straight line. Levels have Kumagai and Oba's correction (Phys. Rev. B 89, 195205), and count from that method's own band edges. The ions beyond the cell are added, as a second vibration that a point charge displaces, to the relaxation energies, Huang–Rhys factors, light, barriers and cross-sections. Cross-sections follow Alkauskas, Yan and Van de Walle (Phys. Rev. B 90, 075202), on each method's anharmonic curves. All take HSE06's electron–phonon coupling with the bands within 26 meV of the edge, uncorrected for the cell's charge, and a point charge's Sommerfeld factor at HSE06's harmonic mean mass. That analysis is by our own code. There is no spin–orbit coupling, dispersion term, vibrational entropy or narrowing of the gap by vibrations.", "lab_check": {"result": "This kind missed most of the marks that were set before it was compared with measurements. Only its levels passed. The figures are HSE06's, mostly for Si, Ge and GaN, and no gate oxide or silicon nitride was checked.", "levels": "Passed in HSE06 and DD-r²SCAN, and missed in the other two. 55 of 57 were found, and missed by 0.13 eV on average (10% of the gap), and by up to 0.67. DD-r²SCAN's missed by 0.13, HISS's by 0.18 and r²SCAN's by 0.28. Differences within a host missed by 0.14 eV, which is 90% of their mean size, though those over 0.2 eV had the right sign in 93% of pairs. The only three in oxides (Ga₂O₃ and ZnO) were all about 0.4 eV too shallow (34 to 71% of their depth). HSE06's gaps of GaN and AlN are 8% too narrow, and the other hybrids' 5 to 16% too wide. Oxides' gaps may be further off.", "relaxation_energies": "Missed. 20 were too large by 0.17 eV on average (53% of the measured mean), as an offset and not a factor, and the other hybrids' were larger still. In GaN about 0.07 eV of that comes from how the measured ones are defined. Changes within a host were good to 28%, and those over 0.1 eV had the right sign in 96% of pairs. Ten phonon energies were 37% too low, largely as they leave out the ions beyond the cell.", "light": "Missed. All 16 energies were too low, by 0.45 eV on average (17%; DD-r²SCAN's missed by 12% and HISS's by 11%) and by up to 1.3 in ZnO, though changes over 0.2 eV within a host all had the right sign. Ten widths in GaN were within 11% on average, but their order was unreliable.", "cross_sections": "Missed badly. 30 of 44 got a value. The 16 that release under three times their relaxation energy were off by a median factor of 10, and by up to 10⁵. The other 14 were off by a median factor of about 6,000, and by up to 10¹⁰ or more, nearly all too low, as were all 7 at attractive centres.", "barriers": "Missed. The cross-sections' own had a value for only 11, which missed by 0.02 eV on average, or as much as their size. Of the 16 classical barriers on the curves, 8 were under 0.1 eV, and the rest were 0.12 to 2.3 eV. So a high barrier or a small cross-section here doesn't show that the real capture is slow."}, "known_error": "A random sample, of 69 levels of 25 defects, was repeated in HSE06 in a cell about twice as large, at one k-point. In gaps over 2 eV the levels moved by 0.3% of the gap on average, the relaxation energies by 1.5% of their mean and the barriers by 5% of theirs. In narrower gaps those were 1.3%, 7% and 27%, the last mostly in a few cases. Cross-sections typically moved under twofold, but at worst by over 10⁵ (in Ge). By the later, fuller set of those repeats, about one in nine distances between the minima, and one in seven Huang–Rhys factors, moved by 10% or more. Searching 26 crossings in all coordinates changed their barriers by about 20% of their mean, and lowered 5 by over 0.1 eV. In a small cell, VASP's HSE06 repeated 172 sums of the two relaxation energies to 0.3% of their mean in the wider gaps, and to 0.5% in the narrower. In one more it ended in another electronic state, and was 55% higher. A barrier that rests on an extended curve is rough. Searching 47 defects again, with three times the random moves, found a state that was over 0.1 eV lower at 5 of their 154 stable charges (3%), all in oxides.", "definitions": "Q is the mass-weighted distance along the straight line from the higher charge's minimum (x = 0) to the lower's (x = 1). A charge's relaxation energy is its energy at the other's structure above its own minimum. Its phonon energy is from the cell's curvature along Q about that minimum, and its Huang–Rhys factor counts the phonons in its relaxation. A barrier on the curves is the least classical energy at which the two states meet, with the carrier at its band's edge. Tunnelling or a crossing off the line can make a real activation energy far lower, and a repulsive centre's field adds to it. Marcus's is (released − λ)²/4λ, for the mean relaxation energy λ, where the two are within twofold. A capture is inverted if it releases more than the final charge's relaxation energy. Light's energies are vertical ones, between the level and that band's edge. They're given where they lie in the gap and both charges keep the carrier on the defect, and don't show that it glows. A width is at half height, for a Gaussian. It takes one vibration along the line for all those in the cell, and so is narrower than they would give wherever soft and stiff ones both take part. A cross-section is for direct capture by many phonons alone, into one final structure, and is the coefficient over √(3kT/m), with the density-of-states mass. It leaves out capture through excited or hydrogen-like states, other vibrations, Auger capture and light, so a real one can be far larger. The carrier is taken to be in its band, though many oxides trap holes by themselves. A host's atom between the sites, with an empty site beside it, has sometimes just swung aside by about 1 Å, with its bonds whole. A small v is a vacancy.", "notes_with_values_in_HSE06_unless_they_name_another_method": ["In this host HSE06 traps a hole with no defect, about 0.11 eV from its band's edge. So a defect binds one only by as much as its level is deeper than that.", "Some of these results are doubtful; see the notes after them."], "band_gap_eV": {"HSE06": 5.72, "DD-r²SCAN": 6.58, "HISS": 6.58, "r²SCAN": 4.59}, "level_above_valence_band_eV": {"HSE06": 5.3, "DD-r²SCAN": 5.89, "HISS": 6.15, "r²SCAN": 4.47}, "distance_between_the_minima_u½Å": {"HSE06": 5.61, "DD-r²SCAN": 6.05, "HISS": 6.22, "r²SCAN": 5.3}, "longest_move_of_an_atom_Å": {"HSE06": 0.29, "DD-r²SCAN": 0.31, "HISS": 0.32, "r²SCAN": 0.28}, "part_of_each_relaxation_energy_from_ions_beyond_the_cell_eV": 0.28, "states": [{"charge": -1, "net_spin_μB": 1, "structure_in_HSE06": "One Mo lies between the sites, with 5 O at 2.12 to 2.36 Å and 3 Hf at 2.53 to 2.82 Å.", "relaxation_energy_eV": {"HSE06": 0.92, "DD-r²SCAN": 0.96, "HISS": 0.99, "r²SCAN": 0.86}, "phonon_energy_meV": {"HSE06": 19, "DD-r²SCAN": 19, "HISS": 20, "r²SCAN": 18}, "Huang_Rhys_factor": {"HSE06": 37.0, "DD-r²SCAN": 39.0, "HISS": 40.0, "r²SCAN": 35.0}}, {"charge": -2, "net_spin_μB": 0, "structure_in_HSE06": "One Mo lies between the sites, with 5 O at 2.13 to 2.26 Å and 3 Hf at 2.54 to 2.74 Å.", "relaxation_energy_eV": {"HSE06": 0.82, "DD-r²SCAN": 0.89, "HISS": 0.91, "r²SCAN": 0.71}, "phonon_energy_meV": {"HSE06": 18, "DD-r²SCAN": 19, "HISS": 20, "r²SCAN": 17}, "Huang_Rhys_factor": {"HSE06": 33.0, "DD-r²SCAN": 35.0, "HISS": 35.0, "r²SCAN": 28.0}}], "electron_capture": {"reaction": "Mo_i(-1) + e⁻ → Mo_i(-2)", "centre": "repulsive", "energy_released_eV": {"HSE06": 0.42, "DD-r²SCAN": 0.69, "HISS": 0.43, "r²SCAN": 0.12}, "barrier_on_the_curves_eV": {"HSE06": 0.09, "DD-r²SCAN": 0.03}, "Marcus's_barrier_eV": {"HSE06": 0.06, "DD-r²SCAN": 0.02, "HISS": 0.07, "r²SCAN": 0.14}, "absorbed_light_that_frees_the_carrier_eV": {"HSE06": 1.34, "DD-r²SCAN": 1.64, "HISS": 1.42, "r²SCAN": 0.98}, "no_cross_section": "No usable electron–phonon coupling was obtained."}, "hole_capture": {"reaction": "Mo_i(-2) + h⁺ → Mo_i(-1)", "centre": "attractive", "energy_released_eV": {"HSE06": 5.3, "DD-r²SCAN": 5.89, "HISS": 6.15, "r²SCAN": 4.47}, "barrier_rests_on_an_extended_curve_in": "HSE06, DD-r²SCAN, HISS and r²SCAN", "barrier_on_the_curves_eV": {"HSE06": "over 2.5", "DD-r²SCAN": "over 2.5", "HISS": "over 2.5", "r²SCAN": "over 2.5"}, "Marcus's_barrier_eV": {"HSE06": "over 2.5", "DD-r²SCAN": "over 2.5", "HISS": "over 2.5", "r²SCAN": "over 2.5"}, "emitted_light_eV": {"HSE06": 4.38, "DD-r²SCAN": 4.94, "HISS": 5.15, "r²SCAN": 3.61}, "no_cross_section": "No usable electron–phonon coupling was obtained."}, "agreement_between_methods": {"the_level_lies": {"in the gap's upper half": "HSE06, DD-r²SCAN, HISS and r²SCAN"}, "the_lower_barrier_on_the_curves_is": {"the electron's": "HSE06, DD-r²SCAN, HISS and r²SCAN"}, "the_electron's_capture_is": {"not inverted": "HSE06, DD-r²SCAN, HISS and r²SCAN"}, "the_hole's_capture_is": {"inverted": "HSE06, DD-r²SCAN, HISS and r²SCAN"}, "range_of_λ_among_the_hybrids_as_percent_of_its_mean": 9}, "atoms_in_HSE06": {"orbital_that_takes_the_carrier": "By Löwdin's projections at x = 0.5 and one k-point, which can make like atoms differ, it has 57% on Mo1 (mostly d), 9% on Hf6 (mostly d) and 7% on Hf5 (mostly d), and 2% on the half of the atoms that is furthest from the defect.", "bonds_and_near_distances_that_change_most_Å_from_-1_to_-2": ["O8–Hf6 2.255 → 2.571", "Hf3–Mo1 2.818 → 3.047", "O7–Hf6 2.145 → 2.311", "O6–Hf7 2.247 → 2.082", "Hf4–Mo1 2.905 → 2.744", "O3–Mo1 2.142 → 2.264"], "columns": "atom | place at x = 0, in Å from the defect's middle | move to x = 1, in Å | moments at x = 0 and 1, in μB | Bader charges likewise", "nearest_atoms": ["Mo1 | 0.00 0.00 0.00 | -0.12 0.10 -0.19 | 0.86 0.00 | 0.48 0.25", "O1 | 0.91 -1.71 -0.86 | -0.02 0.02 0.04 | 0.02 0.00 | -1.35 -1.36", "O2 | 0.35 1.21 -1.72 | 0.17 0.23 0.00 | 0.03 0.00 | -1.36 -1.34", "O3 | 0.13 -0.70 2.02 | 0.05 0.06 -0.10 | 0.03 0.00 | -1.36 -1.38", "O4 | -0.28 1.93 1.01 | -0.01 0.03 -0.03 | 0.01 0.00 | -1.37 -1.36", "O5 | -2.11 -1.01 0.32 | 0.11 -0.02 -0.01 | 0.02 0.00 | -1.41 -1.41", "Hf1 | -1.62 0.48 1.88 | 0.02 0.02 -0.04 | -0.02 0.00 | 2.53 2.51", "Hf2 | 2.12 0.09 -1.39 | 0.01 0.01 0.01 | 0.00 0.00 | 2.43 2.40", "Hf3 | 1.52 -2.08 1.15 | -0.03 -0.02 0.02 | 0.00 0.00 | 2.62 2.69", "Hf4 | -1.03 2.58 -0.87 | -0.02 0.02 -0.01 | -0.02 0.00 | 2.64 2.52", "O6 | -1.61 -1.10 -2.33 | -0.12 -0.16 -0.12 | 0.03 0.00 | -1.42 -1.42", "Hf5 | -3.15 0.05 -1.32 | 0.10 0.02 -0.02 | 0.02 0.00 | 2.73 2.62", "Hf6 | -0.50 0.45 -3.53 | 0.01 -0.06 0.28 | 0.01 0.00 | 2.77 2.55", "O7 | -1.19 -1.01 -4.94 | -0.01 0.01 -0.02 | 0.00 0.00 | -1.41 -1.42", "Hf7 | -2.76 -2.13 -3.97 | -0.02 -0.02 -0.05 | 0.01 0.00 | 2.77 2.76", "O8 | -1.67 1.49 -5.15 | -0.07 0.04 -0.03 | 0.00 0.00 | -1.41 -1.40"]}, "curves_in_HSE06": {"columns": "x | Q in u½Å | the cell's energy in eV above its own minimum, of Mo_i(-1) | of Mo_i(-2). Brackets mark a point that the curve leaves out, as one charge's electrons are changing their state there or before it, and a dash one that wasn't obtained.", "points": ["-1.13 | -6.32 | 2.629 | 3.311", "-0.86 | -4.85 | 1.426 | 2.129", "-0.60 | -3.36 | 0.628 | 1.333", "-0.36 | -2.00 | 0.204 | 0.884", "0.00 | 0.00 | 0.000 | 0.537", "0.25 | 1.40 | 0.075 | 0.378", "0.50 | 2.81 | 0.256 | 0.214", "0.75 | 4.21 | 0.506 | 0.066", "1.00 | 5.61 | (0.635) | 0.000", "1.38 | 7.76 | (1.160) | 0.226", "1.61 | 9.03 | (1.761) | 0.626", "1.88 | 10.53 | (2.830) | 1.422", "2.14 | 12.03 | (4.362) | 2.621"]}, "host_crystal": {"primitive_cell_Å": ["5.1136 0.0000 -0.0068", "0.0000 5.1816 0.0000", "-0.8647 0.0000 5.2237"], "supercell_matrix": [[-1, 2, -1], [1, 2, 1], [2, -1, -1]], "nearest_image_Å": 12.4, "means_over_directions_in_r²SCAN": {"optical_permittivity": 4.55, "static_permittivity": 17.6, "mean_longitudinal_optical_phonon_meV": 83}, "masses_of_one_band_and_valley_in_HSE06": {"electron": {"density_of_states": 1.6, "harmonic_mean": 1.3}, "hole": {"density_of_states": 3.1, "harmonic_mean": 2.7}}}, "notes_on_the_results": {"notes_with_values_in_HSE06_unless_they_name_another_method": ["In HSE06, DD-r²SCAN, HISS and r²SCAN the carrier changes its orbital on the defect between the minima. The curves keep to one orbital, so barriers beyond that change are less sure."]}, "run_times": ["HSE06 relaxation and search for lower electronic states in our DFT code, 3 runs (145 atoms): 37 to 83 s each on one H200.", "HSE06 in our DFT code: both charges' relaxations, the points of both curves, and the searches for lower electronic states (145 atoms): 335 s on one H200.", "HSE06 relaxation of the perfect supercell, and band edges in the primitive cell, in our DFT code (144 atoms): 19 s on one H200.", "HSE06 electron–phonon couplings with the band edges in our DFT code (145 atoms): 64 s on one H200.", "DD-r²SCAN in our DFT code: both charges' relaxations, the points of both curves, and the searches for lower electronic states (145 atoms): 435 s on one H200.", "DD-r²SCAN relaxation of the perfect supercell, and band edges in the primitive cell, in our DFT code (144 atoms): 17 s on one H200.", "HISS in our DFT code: both charges' relaxations, the points of both curves, and the searches for lower electronic states (145 atoms): 417 s on one H200.", "HISS relaxation of the perfect supercell, and band edges in the primitive cell, in our DFT code (144 atoms): 49 s on one H200.", "r²SCAN in our DFT code: both charges' relaxations, the points of both curves, and the searches for lower electronic states (145 atoms): 1,461 s on 32 vCPUs (AMD EPYC).", "r²SCAN relaxation of the perfect supercell, and band edges in the primitive cell, in our DFT code (144 atoms): 20 s on 32 vCPUs (AMD EPYC)."]}